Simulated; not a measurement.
{"formula": "FeCoSn4", "space_group": "I422", "property": "phonon-limited electrical resistivity", "method": {"name": "An attempt at harmonic phonons and their coupling to each spin's electrons by linear response in PBEsol, without spin–orbit coupling", "program": "dft", "known_error": "It leaves out magnons and disorder of the spins, and in our tests it gave 0.24 to 0.79 times the measured resistivities of seven magnets that are ordered at 300 K, and Fe's current a polarisation of 21%, against 77% measured in a film (arXiv:2412.20531)."}, "notes": ["It's in PBEsol since we don't run r²SCAN's linear response on magnets.", "The remaining notes are on the crystal's structure and ground state.", "r²SCAN puts the magnetic metals Cr, Fe and Co too low in energy beside many of their compounds, so one that has been made can seem unstable, most of all where that element is among its competing phases. r²SCAN puts grey tin, the reference for Sn, about 0.1 eV per atom too far below white tin, the metal (against the real difference in Mehl et al., arXiv:2010.07168). So a metal's formation energy can be about 0.1 eV too high for each Sn atom, as our fit to measured intermetallics also finds, with a wide scatter. That changes its energy above the hull only where elemental Sn is a competing phase.", "r²SCAN can give a metal moments that are too large, or that the real one lacks, and can choose the wrong order."], "caution": "Some of these results are doubtful; see the notes after them.", "values": {"resistivity_300K_microohm_cm": null}, "structure": {"cell": {"a": 6.556, "c": 5.312}, "sites": [["Fe", "2a", 0, 0, 0], ["Co", "2b", 0, 0, 0.5], ["Sn", "8j", 0.3375, 0.8375, 0.25]], "relaxed_in": "r²SCAN", "starting_structure": "a calculated one from the Materials Project"}, "ground_state": {"method": "r²SCAN", "program": "dft", "energy_above_hull_meV_per_atom": 213, "magnetic_order": "antiferromagnetic"}, "notes_on_the_results": {"notes": ["No value is given. PBEsol loses or turns 63% of its moments, so the response would be of another state than the ground state's. Either state may be the real one.", "In PBEsol it has an imaginary harmonic phonon, of 6.6i meV at q = (0, 0, 0.67) in the reciprocal axes of the cell that is given, as folded into the magnetic cell's zone. In this magnetic order the crystal may distort, or be held by its atoms' own motion, or the functional may be wrong. In that phonon, Co has 51% of the atoms' mean square displacement, Sn 26% and Fe 23%. That displacement is 75% along c and 25% in the plane of a and b. Of the mean square motion between Co and its nearest neighbours (Sn and Fe), 26% is along the bonds and the rest across them. The run stops at the first phonon past about 2.5i meV, so any that it hadn't reached may be more strongly imaginary.", "The run wasn't on the structure given, but on the one to which it relaxes again in PBEsol.", "The remaining notes are on the crystal's structure and ground state.", "In its magnetic order, a distortion shifts atoms by up to 0.02 Å, which is averaged out in the structure that is given."]}, "run_times": {"this_property": ["PBEsol single point (24 atoms, 24 k-points, spin-polarised): 44 s on 4 vCPUs (Intel Xeon).", "PBEsol single point (24 atoms, 192 k-points, spin-polarised): 74 s on 16 vCPUs (Intel Xeon).", "PBEsol relaxation (24 atoms, 96 k-points, spin-polarised, 6 steps): 1.9 min on 16 vCPUs (Intel Xeon).", "PBEsol DFPT electron–phonon coupling with its ground state and Boltzmann resistivity, stopped early after an imaginary phonon (24 atoms, 72 k-points, 9-point q-mesh, spin-polarised): 11 h on 60 vCPUs (Intel Xeon).", "Together these used 652 vCPU-hours."]}}